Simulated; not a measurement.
{"formula": "Pr6RuBr10", "space_group": "P-1", "property": "Bader charges", "method": {"name": "r²SCAN+rVV10, with Bader's analysis of the density", "program": "our DFT code", "known_error": "In our tests on ten compounds of lanthanides with 4f in the core, our DFT code's charge on the lanthanide was 0.03 to 0.08 e higher than VASP's, and no other element's differed by more."}, "notes": ["Sites are numbered by element in the order of the structure's list, and are given only where an element's atoms differ by 0.05 e or more.", "A Bader charge is not an oxidation state: in a salt it's usually smaller, and in an alloy it also counts how the atoms share the space.", "Our own script averages the atoms' charges, and gives any maximum of the density on a bond between two like atoms of a non-metal or metalloid to those atoms.", "The remaining notes are on the crystal's structure and ground state.", "Pr is calculated as trivalent, with its 4f electrons held in the core, so their moment and levels are left out. Its PAW file is pslibrary's, regenerated with an added f projector that was set by agreement with VASP.", "r²SCAN+rVV10 can choose the wrong magnetic order, or give one to a crystal that really has none."], "caution": "The crystal's structure or ground state is in some doubt; see the notes after the results.", "structure": {"cell": {"a": 7.627, "b": 9.436, "c": 9.352, "alpha": 110.23, "beta": 97.63, "gamma": 107.48}, "sites": [["Pr", "2i", 0.0188, 0.6935, 0.8986], ["Pr", "2i", 0.1234, 0.0423, 0.7508], ["Pr", "2i", 0.3873, 0.1553, 0.1992], ["Ru", "1a", 0, 0, 0], ["Br", "2i", 0.0976, 0.3706, 0.8267], ["Br", "2i", 0.1785, 0.7224, 0.6273], ["Br", "2i", 0.2715, 0.0783, 0.462], ["Br", "2i", 0.3831, 0.4813, 0.2856], ["Br", "2i", 0.4472, 0.8223, 0.082]], "relaxed_in": "r²SCAN+rVV10", "starting_structure": "a calculated one from the Materials Project"}, "values": {"mean_charges_e": {"Pr": 1.66, "Ru": -2.49, "Br": -0.75}, "charges_of_unlike_sites_e": {"Pr1": 1.65, "Pr2": 1.61, "Pr3": 1.72, "Br1": -0.75, "Br2": -0.75, "Br3": -0.75, "Br4": -0.71, "Br5": -0.78}, "mean_basin_volumes_Å3": {"Pr": 22.5, "Ru": 35.4, "Br": 40.2}}, "ground_state": {"method": "r²SCAN+rVV10", "program": "our DFT code", "energy_above_hull_meV_per_atom": 0, "magnetic_order_without_4f_moments": "antiferromagnetic"}, "notes_on_the_results": {"notes": ["The remaining notes are on the crystal's structure and ground state.", "In r²SCAN+rVV10, a gap as narrow as this crystal's is often half the real one, or less."]}, "run_times": {"this_property": ["Our DFT code, r²SCAN+rVV10 single point with Bader charges (34 atoms, 48 k-points, spin-polarised): 3.7 min on 16 vCPUs (AMD EPYC)."]}}